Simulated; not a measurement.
{"material": "amorphous Al₆₃Mg₂₁Zr₁₆ oxide", "nominal_atomic_percent": {"Al": 25.45, "Mg": 8.48, "O": 59.6, "Zr": 6.46}, "how_its_cells_were_made": "The learned potential PET-MAD-S 1.6 cooled 6 melts of about 102 atoms (starting temperature 3000 to 3700 K) at 67 to 81 K/ps, with its pressure corrected to DFT's, to 45% of their starting temperature, and then to 300 K in a few ps. VASP, in r²SCAN+rVV10 without spin, then relaxed each glass's atoms and volume at 0 K. Springs kept the hot anions from pairing. So fast a quench leaves more disorder than a real glass has, and the composition may really crystallise or unmix.", "cell": "Number 4 of 6. One cell's values scatter about the glass's.", "atoms_in_the_cell": {"Al": 26, "Mg": 9, "O": 60, "Zr": 6}, "structure": {"method": "A learned potential's quench, last relaxed in r²SCAN+rVV10 by our DFT code.", "cubic_cell_side_angstrom": 10.561, "positions_angstrom": {"Al": [[4.16, 3.81, 7.29], [5.83, 3.16, 4.36], [0.12, 7.54, 7.99], [3.44, 5.05, 4.69], [4.91, 0.68, 8.13], [3.42, 7.47, 0.81], [2.54, 4.36, 1.84], [0.86, 6.56, 2.83], [0.71, 0.52, 4.23], [10.54, 3.15, 2.64], [1.52, 1.39, 1.2], [2.85, 2.5, 9.53], [1.0, 9.93, 6.56], [6.89, 9.17, 3.79], [7.91, 7.8, 9.36], [8.08, 0.24, 8.36], [3.39, 10.41, 10.48], [5.31, 0.3, 5.13], [6.15, 6.32, 4.17], [1.93, 9.44, 2.0], [9.53, 7.98, 5.11], [6.03, 1.94, 10.32], [0.12, 3.92, 8.25], [6.4, 7.61, 1.35], [9.9, 5.89, 0.01], [6.55, 4.68, 6.34]], "Mg": [[3.43, 1.9, 3.09], [8.92, 2.79, 6.46], [1.8, 2.62, 6.61], [1.06, 5.66, 6.14], [6.6, 7.97, 6.86], [0.43, 10.14, 9.92], [9.42, 8.53, 1.83], [2.3, 5.58, 9.54], [8.63, 10.54, 5.43]], "O": [[9.03, 3.34, 8.45], [3.44, 3.94, 3.29], [3.83, 2.07, 7.66], [1.94, 9.83, 3.77], [10.05, 7.46, 3.55], [2.71, 4.39, 6.28], [5.02, 9.32, 4.22], [2.39, 7.75, 2.48], [8.79, 3.27, 2.76], [4.88, 8.39, 1.14], [7.79, 9.08, 8.19], [6.56, 1.1, 8.87], [7.54, 1.88, 0.74], [0.07, 3.95, 6.48], [0.06, 6.92, 1.2], [1.3, 0.95, 5.88], [6.67, 6.75, 8.74], [3.59, 4.2, 9.04], [4.95, 4.26, 5.55], [8.76, 0.96, 6.97], [9.54, 7.09, 9.25], [9.29, 0.59, 9.63], [6.95, 0.42, 4.43], [5.5, 10.39, 6.74], [7.87, 8.08, 0.51], [1.92, 0.85, 10.04], [2.42, 8.88, 0.23], [5.9, 3.64, 0.03], [7.88, 8.68, 5.23], [3.91, 6.91, 9.56], [4.62, 7.57, 6.69], [1.32, 1.9, 3.1], [4.58, 1.78, 4.64], [0.39, 10.12, 1.43], [1.38, 2.77, 8.51], [6.78, 7.54, 3.08], [0.88, 4.69, 2.54], [6.24, 2.42, 2.76], [10.36, 9.55, 5.35], [4.4, 1.38, 10.14], [9.6, 1.14, 4.05], [6.4, 4.76, 3.46], [0.59, 9.25, 8.15], [7.99, 9.82, 2.51], [4.41, 6.51, 4.2], [3.03, 0.36, 1.7], [0.46, 4.94, 9.62], [0.0, 2.34, 1.03], [6.92, 6.26, 5.75], [5.81, 4.35, 7.87], [2.55, 2.93, 0.82], [10.11, 7.01, 6.43], [8.71, 4.63, 0.44], [6.19, 5.92, 0.91], [1.7, 6.72, 7.97], [2.4, 8.9, 6.23], [7.26, 3.26, 5.57], [2.93, 5.75, 0.91], [3.99, 9.86, 8.86], [1.94, 6.27, 4.5]], "Zr": [[3.24, 8.21, 4.48], [7.1, 4.15, 1.68], [9.15, 2.51, 10.23], [7.96, 1.27, 2.82], [3.36, 8.13, 7.95], [5.41, 5.43, 9.61]]}}, "density": {"method": "The volume that VASP's r²SCAN+rVV10 gave after the learned potential's quench.", "known_error": "It was 4% from the measured density (root mean square) in 45 oxide glasses and dense films.", "g_per_cm3": 3.42}, "thermal_conductivity": {"method": "Calculated by the harmonic theory of Allen and Feldman, in r²SCAN+rVV10 without spin, by our plane-wave PAW DFT code. That relaxed the cell's atoms again at its volume, to 0.003 eV/Å, and found its force constants by perturbation theory, at 500 eV and Γ. They were interpolated to 4×4×4 wavevectors, with the long-ranged forces of the Born charges. A mode's diffusivity sums its couplings to the others by the heat flux, and we gave that sum's delta function a Gaussian's standard deviation of 1.4 meV, which is four spacings of the lower half of the modes. The modes have Bose–Einstein statistics, and the structure is frozen at every temperature. Anharmonicity, the long free paths of sound waves, any electrons' heat and a film's interfaces are left out.", "known_error": "It usually reads low, and it failed its check on films. For about 55 bulk oxide glasses at room temperature, it gave a median 0.8 of the measured value, and 0.65 to 1.1 for eight in ten. About a quarter of those were measured as diffusivities, which we multiplied by our own heat capacities. For 19 oxide and nitride films the median was 0.8 too, but that range was 0.5 to 1.6, and it predicted the changes between one laboratory's films no better than assuming none. In–Zn and In–Ga–Zn oxides read 0.45 to 0.75, and no oxide of Hf or Zr could be checked. Other temperatures are nearly unchecked, and the cold values can be much lower still, as Si₃N₄'s was at 100 K.", "at_300_k_w_per_m_k": 1.24, "along_x_y_and_z_at_300_k_w_per_m_k": [1.12, 1.32, 1.29], "by_temperature_w_per_m_k": {"100 K": 0.511, "150 K": 0.785, "200 K": 0.989, "250 K": 1.14, "300 K": 1.24, "400 K": 1.38, "500 K": 1.46, "600 K": 1.51}}, "dielectric_response": {"method": "Perturbation theory in r²SCAN+rVV10 by our DFT code, on a shifted 2×2×2 mesh, with the ions' part from the harmonic modes at Γ. One soft mode can dominate that part in a cell.", "known_error": "These weren't themselves checked against measurements. In 356 oxide cells both constants were a median 2% above those of a method in VASP, whose static constant erred by about 25% against measured oxides. That one was 1.6 to 1.8 times too high for five of nine films with much La or Zr, and only 0.4 to 0.6 of the four highest measured constants, those of Nb₂O₅, SrTa₂O₆, LaLuO₃ and a bismuth borate.", "electronic_dielectric_constant": 3.03, "static_dielectric_constant": 10.2, "mean_born_charges_e": {"Al": 2.73, "Mg": 2.05, "O": -1.94, "Zr": 4.43}}, "run_times": ["r²SCAN+rVV10 relaxation, perturbation theory with a field and Allen–Feldman sums in our DFT code (101 atoms): 387 s on 16 vCPUs (AMD EPYC)."]}